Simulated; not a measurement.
{"formula": "YRhPt", "space_group": "Imma", "property": "optical response and colour of a metal", "method": {"name": "r²SCAN", "program": "dft", "known_error": "In our tests on 21 metals, its reflectance near 633 nm missed the measured one by 4 percentage points in the median, but by 19 to 28 in copper, TiN and AuAl₂, and in an earlier test by 38 in VN."}, "notes": ["The spectrum is that of independent particles, without local fields or spin–orbit coupling. The free electrons' damping isn't calculated, but taken as 0.1 eV. The transitions between bands are smeared by 0.1 eV, and their lifetimes, which would smooth peaks and dips, are left out.", "A reflectance is a flat surface's at normal incidence, and the colour is that of its mirror reflection in daylight. They and ε are means over polarisations. The film is free-standing and has that mean ε, and the sunlight is AM1.5G. The sphere is far smaller than the wavelength, and a value for a range is a mean over photon energy.", "The lowest plasmon is taken as the first energy at which ε₁ rises through zero with an ε₂ under 2, or under 5 if that zero is sharp."], "values": {"unscreened_plasma_energy_of_free_electrons_eV": 4.2, "least_unscreened_plasma_energy_over_polarisations_eV": 3.98, "polarisation_of_plasmon_and_onset": "along b", "lowest_plasmon_eV": null, "interband_onset_eV": null, "reflectance_percent": {"450 nm": 61, "550 nm": 61, "633 nm": 61, "650 nm": 61}, "permittivity_at_633_nm": {"ε1": -2.1, "ε2": 28}, "interband_ε2": {"0.5 eV": 54, "0.75 eV": 41, "1 eV": 45, "1.25 eV": 38, "1.5 eV": 34, "2 eV": 28, "3 eV": 15, "5 eV": 6.2}, "plasmonic_quality_−ε1/ε2_at_633_nm": 0.08, "colour_CIELAB": {"L*": 83, "a*": -1, "b*": 0, "C*": 1}, "sunlight_absorbed_by_an_opaque_piece_percent": 37, "daylight_through_a_10_nm_film_percent": 16, "width_of_hyperbolic_range_eV": 0.0, "absorption_of_a_small_sphere_in_water_um2_per_um3": {"400 to 700 nm": 13, "700 to 1350 nm": 3.8}, "mean_interband_ε2_from_800_to_2500_nm": 41}, "structure": {"cell": {"a": 5.341, "b": 5.358, "c": 7.581}, "sites": [["Y", "4e", 0, 0.25, 0.6241], ["Rh", "4c", 0.25, 0.25, 0.25], ["Pt", "4a", 0, 0, 0]], "relaxed_in": "r²SCAN", "starting_structure": "a calculated one from the Open Quantum Materials Database"}, "ground_state": {"method": "r²SCAN", "program": "dft", "energy_above_hull_meV_per_atom": 11, "magnetic_order": "none"}, "notes_on_the_results": {"notes": ["The free electrons' plasma energy is 4.20 eV (4.0 along a, 4.4 along b and 4.2 along c). The plasmon is given for light polarised along b, where the crystal conducts best. That polarisation's ε₁ first rises through zero at 0.85 eV, but with an ε₂ of 39 that is too damped to count as a plasmon. That polarisation has no plasmon up to 24 eV.", "For light polarised along b, the ε₂ of the transitions between bands is already over 1 at 0.3 eV, the lowest energy that is looked at, so no onset is given.", "At 633 nm, by axis, ε is −5.3 + 23i along a, 3.0 + 32i along b and −4.1 + 29i along c. Depending on the polarisation, it reflects 60% along a, 60% along b and 62% along c, a contrast of 3 points by the unrounded values.", "The absorption of a small sphere of it in water has no strong, clear peak between 0.5 and 5 eV, but rises to 77 μm² per μm³ by 5 eV. The sphere's plasmon needs ε₁ near −3.5 and a small ε₂.", "From 0.99 eV to 2.10 eV, ε₁ is negative for one polarisation and positive for another, and that is the widest of several such stretches. But to count as hyperbolic it has to be larger in size than ε₂ in both, and no such range is 0.05 eV wide. Within that stretch it comes nearest at 1.58 eV, where ε is −8.6 + 33i along a, 8.9 + 33i along b and −0.84 + 37i along c."]}, "run_times": {"this_property": ["r²SCAN single point with independent-particle optics (6 atoms, 8×8×8 k-mesh, 110 bands, k·p interpolation between the k-points): 72 s on 4 vCPUs (AMD EPYC)."]}}